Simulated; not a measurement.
{"formula": "Mg3FeRh4", "space_group": "Pmmm", "property": "plasma frequency and Fermi velocity", "method": {"name": "r²SCAN", "program": "The DFT code and BoltzTraP2 26.3.1", "known_error": "In our tests on 28 metals, its plasma frequencies missed the measured ones by 13% in the median and were mostly too high, most of all in the magnets Fe and FeSn, at 1.7 and 2.6 times the measured."}, "notes": ["BoltzTraP2 interpolated the bands from 430 irreducible k-points. The sums over the Fermi surface are at 300 K, without spin–orbit coupling. The plasma frequency is Drude's, unscreened. All electrons are taken to have one mean free path λ, which isn't calculated. Correlations that make electrons heavier are left out.", "These are the figures of the magnetic order that is given, and can change much with that order.", "The remaining notes are on the crystal's structure and ground state.", "r²SCAN puts the magnetic metals Cr, Fe and Co too low in energy beside many of their compounds, so one that has been made can seem unstable, most of all where that element is among its competing phases.", "r²SCAN can give a metal moments that are too large, or that the real one lacks, and can choose the wrong order."], "structure": {"cell": {"a": 3.059, "b": 4.332, "c": 8.66}, "sites": [["Mg", "1a", 0, 0, 0], ["Mg", "2r", 0, 0.5, 0.2503], ["Fe", "1c", 0, 0, 0.5], ["Rh", "1f", 0.5, 0.5, 0], ["Rh", "1h", 0.5, 0.5, 0.5], ["Rh", "2s", 0.5, 0, 0.2637]], "relaxed_in": "r²SCAN", "starting_structure": "a calculated one from the Alexandria database"}, "values": {"plasma_frequency_eV": 4.46, "rms_fermi_velocity_1e5_m_per_s": 5.82, "resistivity_times_mean_free_path_1e-16_ohm_m2": 15.4, "lowest_plasma_frequency_eV": 2.27, "highest_plasma_frequency_eV": 6.11, "resistivity_times_mean_free_path_along_best_axis_1e-16_ohm_m2": 8.47, "resistivity_times_mean_free_path_along_worst_axis_1e-16_ohm_m2": 44.8}, "ground_state": {"method": "r²SCAN", "program": "dft", "energy_above_hull_meV_per_atom": 6, "magnetic_order": "antiferromagnetic"}, "notes_on_the_results": {"notes": ["The plasma frequency is 6.11 eV along a, 4.14 along b and 2.27 along c, with a root mean square of 4.46. On their own k-mesh, these sums have 0.32 states per eV and atom at the Fermi level.", "The resistivity times λ is 8.47 × 10⁻¹⁶ Ω m² along a, 18.2 along b and 44.8 along c, with a harmonic mean of 15.4."]}, "run_times": {"this_property": ["r²SCAN single point with band energies, 6 runs (16 atoms, 352 k-points, spin-polarised): from 32 s (bands at 72 k-points) to 82 s (bands at 320 k-points) on 16 vCPUs (AMD EPYC), summing to 5.5 min.", "BoltzTraP2, band interpolation and Boltzmann transport, 3 runs (16 atoms): from 9 s (26 bands, 72 irreducible k-points) to 13 s (28 bands, 430 irreducible k-points) on 4 vCPUs (AMD EPYC), summing to 32 s.", "Together these used 91 vCPU-minutes."]}}